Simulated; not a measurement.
{"material": "amorphous Hf₉₃Mg₇ oxynitride with 23% N", "family": "amorphous high-κ oxides", "design": {"base": "Hf", "second": "Mg", "second_percent": 7, "third": null, "third_percent": 0, "fourth": null, "fourth_percent": 0, "nitrogen": 23}, "nominal_atomic_percent": {"Hf": 34.05, "Mg": 2.56, "N": 14.58, "O": 48.8}, "method": "One cell of this glass, which learned potentials quenched from the melt and DFT then relaxed. One cell's values scatter about the glass's. Springs kept the hot anions from pairing. So fast a quench leaves more disorder than a real glass has, and the composition may really crystallise or unmix. VASP then calculated the cells in r²SCAN+rVV10 at one k-point, without spin. A cell counts as relaxed if no force is over 0.15 eV/Å. A learned potential proposes how the ions follow a strain or a field, and directions in which it slides are pinned. That can leave one cell's modulus a fifth too high. The moduli are Voigt's averages, an upper bound. Neighbours are counted within 1.32 times the cation's usual distance to its three nearest anions, and their means are over the cations. The mean bond length averages each kind of bond's median. The formation energy is from the elements' crystals and molecules, whose runs had their own cutoff and k-meshes, with no correction. The electrons' responses are plain r²SCAN's. The spectrum is of independent electrons on a finer mesh, with the empty bands raised by HSE06's shift. Tauc's line is fitted where α is 30,000 to 200,000 per cm, and no gap is given where it ends well below the cells' lowest transitions. The index is at 633 nm, from ε∞ in a finite field, with that spectrum's dispersion.", "check_against_measurements": {"summary": "Against measurements on dense films and bulk glasses of oxides and oxynitrides, this method's mean error, and its root-mean-square error in a change, were: density 1% low and 5% (45 cases); Young's modulus 18% low and 21% (29 cases); index 1% high and 3% (34 cases); dielectric constant κ 3% low and 37% (76 cases); Tauc gap 13% low and 23% (31 cases, and 1 with no value). Over amorphous materials of all sorts, they were 1% high and 2% for 50 bond lengths, and 1% high and 13% for 53 coordination numbers. No formation energy or thermal conductivity was compared.", "properties": {"density": {"bar": "met", "least_change_taken_as_resolved": "12%"}, "Young's modulus": {"bar": "missed, with an error in a change of 21% (23% among films), against a bar of 11% and 64% for predicting no change", "least_change_taken_as_resolved": "26%"}, "refractive index": {"bar": "missed, with an error in a change of 4.1% among films, against a bar of 3.5% and 19% for predicting no change", "least_change_taken_as_resolved": "7%"}, "dielectric constant κ": {"bar": "missed, with an error in a change of 37% (45% among films), against a bar of 15% and 90% for predicting no change", "least_change_taken_as_resolved": "57%"}, "Tauc gap": {"bar": "missed, with an error in a change of 23%, against a bar of 9% and 39% for predicting no change", "least_change_taken_as_resolved": "26%"}, "mean bond length": {"bar": "missed, with an error in a change of 2.7% among films, against a bar of 2% and 22% for predicting no change", "least_change_taken_as_resolved": "4%"}, "mean coordination number": {"bar": "missed, with an error in a change of 13% (15% among films), against a bar of 10% and 69% for predicting no change", "least_change_taken_as_resolved": "17%"}}}, "atoms_in_the_cell": {"Hf": 33, "Mg": 3, "N": 14, "O": 48}, "density_g_per_cm3": 9.522, "youngs_modulus_gpa": 180.547, "mean_coordination": 6.028, "mean_bond_length_angstrom": 2.119, "formation_energy_ev_per_atom": -3.208, "static_dielectric_constant": 20.792, "refractive_index": 2.258, "tauc_gap_ev": 3.95, "bulk_modulus_gpa": 146.4, "shear_modulus_gpa": 69.738, "electronic_dielectric_constant": 4.873, "hse06_gap_between_levels_at_gamma_ev": 3.78, "failures": [], "structure_from_the_learned_potential": {"cubic_cell_side_angstrom": 10.667, "positions_angstrom": {"Hf": [[5.98, 0.555, 4.032], [7.431, 9.619, 7.29], [8.222, 3.685, 5.012], [0.822, 7.504, 2.288], [10.559, 1.069, 5.975], [5.253, 1.55, 7.031], [0.99, 1.379, 9.626], [6.35, 8.457, 1.773], [1.997, 7.359, 10.122], [8.257, 5.819, 2.04], [5.966, 6.236, 4.664], [9.066, 0.385, 2.376], [3.321, 3.468, 5.472], [1.501, 10.535, 1.857], [5.757, 7.039, 9.639], [8.881, 6.616, 6.786], [0.569, 8.835, 7.413], [7.013, 0.646, 10.354], [0.196, 3.98, 7.612], [3.704, 2.106, 0.89], [0.679, 2.932, 3.384], [3.397, 5.541, 2.742], [1.116, 4.421, 0.22], [3.913, 7.898, 7.145], [2.973, 0.191, 5.423], [1.297, 6.124, 5.394], [8.976, 3.064, 0.392], [3.334, 4.599, 8.585], [9.691, 9.462, 10.279], [6.337, 3.18, 2.284], [9.027, 8.452, 4.135], [8.991, 6.458, 9.736], [6.183, 4.771, 7.405]], "Mg": [[3.666, 8.552, 3.59], [8.243, 1.774, 7.637], [3.902, 10.19, 9.37]], "N": [[10.453, 9.355, 2.725], [10.41, 0.547, 0.623], [4.979, 6.317, 6.505], [7.778, 1.757, 1.456], [2.625, 3.244, 10.047], [9.682, 7.872, 8.357], [4.449, 3.476, 7.274], [2.165, 7.065, 3.731], [2.051, 4.587, 6.8], [9.093, 10.657, 6.775], [2.056, 5.991, 1.152], [7.435, 6.966, 0.47], [7.472, 5.393, 5.815], [4.428, 1.631, 5.103]], "O": [[6.28, 10.642, 5.938], [0.84, 1.93, 7.656], [3.649, 6.648, 9.147], [7.969, 9.726, 9.348], [2.371, 8.828, 8.728], [7.419, 4.247, 0.905], [3.917, 9.033, 5.518], [7.404, 7.408, 3.294], [4.851, 6.962, 2.919], [1.741, 2.05, 5.082], [2.576, 10.214, 3.521], [7.295, 6.616, 8.348], [5.043, 8.425, 0.3], [7.739, 8.123, 5.869], [5.319, 9.596, 3.043], [5.045, 0.963, 10.404], [1.165, 10.188, 6.052], [1.968, 4.443, 3.968], [10.534, 7.662, 0.146], [9.623, 3.999, 3.626], [1.924, 7.383, 6.783], [4.43, 3.968, 1.647], [9.541, 2.848, 6.386], [1.176, 5.605, 9.21], [7.097, 2.314, 4.034], [5.112, 1.577, 2.352], [5.412, 5.002, 9.276], [2.167, 1.869, 2.217], [6.577, 0.672, 8.278], [4.541, 4.712, 4.358], [0.258, 10.276, 8.915], [7.804, 9.793, 1.102], [8.166, 2.113, 9.527], [10.33, 7.777, 5.619], [7.915, 10.157, 3.778], [10.566, 3.165, 9.608], [6.966, 2.947, 6.757], [9.806, 6.723, 3.079], [2.057, 8.736, 1.067], [10.255, 5.269, 6.025], [6.993, 4.841, 3.345], [3.661, 0.397, 7.502], [2.516, 0.494, 0.02], [0.132, 3.146, 1.474], [10.17, 1.323, 3.892], [9.19, 5.022, 8.321], [5.377, 8.678, 8.336], [9.699, 5.194, 0.554]]}}, "structure_relaxed_by_dft": {"cubic_cell_side_angstrom": 10.65, "positions_angstrom": {"Hf": [[5.978, 0.556, 4.012], [7.373, 9.582, 7.274], [8.207, 3.689, 4.999], [0.834, 7.488, 2.283], [10.547, 1.053, 5.939], [5.238, 1.556, 7.015], [0.97, 1.376, 9.625], [6.366, 8.407, 1.764], [1.994, 7.368, 10.103], [8.302, 5.763, 2.137], [5.976, 6.292, 4.692], [9.023, 0.407, 2.36], [3.309, 3.469, 5.448], [1.485, 10.517, 1.857], [5.753, 7.032, 9.618], [8.855, 6.59, 6.8], [0.521, 8.847, 7.4], [6.99, 0.642, 10.315], [0.191, 3.948, 7.591], [3.695, 2.098, 0.893], [0.674, 2.942, 3.364], [3.418, 5.544, 2.747], [1.121, 4.429, 0.221], [3.879, 7.909, 7.148], [2.972, 0.183, 5.399], [1.265, 6.132, 5.378], [8.976, 3.045, 0.386], [3.326, 4.606, 8.579], [9.641, 9.417, 10.268], [6.316, 3.189, 2.285], [9.023, 8.461, 4.154], [8.975, 6.412, 9.758], [6.17, 4.754, 7.407]], "Mg": [[3.684, 8.553, 3.557], [8.229, 1.741, 7.6], [3.878, 10.189, 9.347]], "N": [[10.441, 9.351, 2.736], [10.363, 0.568, 0.615], [4.98, 6.324, 6.541], [7.724, 1.743, 1.428], [2.61, 3.23, 10.018], [9.668, 7.836, 8.384], [4.433, 3.476, 7.261], [2.196, 7.06, 3.73], [2.034, 4.59, 6.779], [9.104, 10.56, 6.735], [2.078, 5.996, 1.152], [7.434, 6.933, 0.495], [7.446, 5.376, 5.812], [4.421, 1.639, 5.086]], "O": [[6.288, 10.643, 5.924], [0.822, 1.914, 7.641], [3.647, 6.657, 9.131], [7.934, 9.694, 9.31], [2.373, 8.832, 8.709], [7.437, 4.242, 0.947], [3.939, 9.008, 5.491], [7.437, 7.385, 3.289], [4.884, 6.96, 2.899], [1.731, 2.046, 5.064], [2.581, 10.195, 3.498], [7.288, 6.592, 8.348], [5.046, 8.419, 0.296], [7.675, 8.071, 5.86], [5.338, 9.58, 3.025], [5.025, 0.995, 10.354], [1.18, 10.168, 6.033], [1.958, 4.441, 3.946], [10.521, 7.639, 0.175], [9.543, 4.037, 3.508], [1.902, 7.391, 6.764], [4.42, 3.971, 1.643], [9.521, 2.816, 6.354], [1.188, 5.604, 9.199], [7.112, 2.295, 4.004], [5.089, 1.574, 2.348], [5.39, 4.99, 9.275], [2.153, 1.876, 2.228], [6.587, 0.681, 8.248], [4.525, 4.745, 4.383], [0.246, 10.243, 8.925], [7.821, 9.775, 1.084], [8.184, 2.085, 9.495], [10.29, 7.761, 5.657], [7.904, 10.132, 3.769], [10.554, 3.175, 9.583], [6.959, 2.937, 6.717], [9.846, 6.719, 3.156], [2.054, 8.736, 1.059], [10.206, 5.227, 6.0], [6.953, 4.84, 3.38], [3.656, 0.384, 7.472], [2.507, 0.5, 0.029], [0.154, 3.115, 1.447], [10.14, 1.35, 3.87], [9.164, 4.998, 8.312], [5.381, 8.686, 8.316], [9.709, 5.177, 0.589]]}}, "run_times": ["melt and quench on the learned potential PET-MAD-S 1.6 (with VASP's single points, to correct its pressure), 6 runs (95 to 98 atoms): 5,753 to 8,447 s each on 4 vCPUs (AMD EPYC).", "r²SCAN+rVV10 relaxation in VASP, 6 runs (95 to 98 atoms): 296 to 729 s each on 16 vCPUs (AMD EPYC).", "r²SCAN response to a field in VASP, 4 runs (96 to 98 atoms): 1,093 to 2,179 s each on 16 vCPUs (AMD EPYC).", "r²SCAN+rVV10 force constants in VASP, 4 runs (96 to 98 atoms): 425 to 763 s each on 16 vCPUs (AMD EPYC, Intel Xeon).", "r²SCAN+rVV10 elastic constants in VASP, 5 runs (95 to 98 atoms): 997 to 2,513 s each on 16 vCPUs (AMD EPYC).", "HSE06 levels in VASP, 4 runs (96 to 98 atoms): 196 to 354 s each on 16 vCPUs (AMD EPYC, Intel Xeon).", "r²SCAN optical spectrum in VASP, 4 runs (96 to 98 atoms): 511 to 780 s each on 16 vCPUs (AMD EPYC).", "r²SCAN+rVV10 elastic constants in VASP, with no result: 1,072 s on 16 vCPUs (AMD EPYC)."]}